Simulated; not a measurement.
{"formula": "NdMo6Se8", "space_group": "R-3", "property": "plasma frequency and Fermi velocity", "method": {"name": "r²SCAN", "program": "Our DFT code and BoltzTraP2 26.3.1", "known_error": "In our tests on 28 metals, its plasma frequencies missed the measured ones by 13% in the median and were mostly too high, most of all in the magnets Fe and FeSn, at 1.7 and 2.6 times the measured."}, "notes": ["BoltzTraP2 interpolated the bands from 342 irreducible k-points. The sums over the Fermi surface are at 300 K, without spin–orbit coupling. The plasma frequency is Drude's, unscreened. All electrons are taken to have one mean free path λ, which isn't calculated. Correlations that make electrons heavier are left out.", "The remaining notes are on the crystal's structure and ground state.", "Nd is calculated as trivalent, with its 4f electrons held in the core, so their moment and levels are left out. Its PAW file is pslibrary's, regenerated with an added f projector that was set by agreement with VASP."], "values": {"plasma_frequency_eV": 1.19, "rms_fermi_velocity_1e5_m_per_s": 1.4, "resistivity_times_mean_free_path_1e-16_ohm_m2": 52.3, "lowest_plasma_frequency_eV": 0.86, "highest_plasma_frequency_eV": 1.67, "resistivity_times_mean_free_path_along_best_axis_1e-16_ohm_m2": 27.3, "resistivity_times_mean_free_path_along_worst_axis_1e-16_ohm_m2": 96.4}, "structure": {"cell": {"a": 9.544, "c": 11.987}, "sites": [["Nd", "3a", 0, 0, 0], ["Mo", "18f", 0.0156, 0.168, 0.4078], ["Se", "6c", 0, 0, 0.2412], ["Se", "18f", 0.0023, 0.6283, 0.7491]], "relaxed_in": "r²SCAN", "starting_structure": "a calculated one from the Materials Project"}, "ground_state": {"method": "r²SCAN", "program": "our DFT code", "energy_above_hull_meV_per_atom": 0, "magnetic_order_without_4f_moments": "none"}, "notes_on_the_results": {"notes": ["The plasma frequency is 0.86 eV in the ab plane and 1.67 along c, with a root mean square of 1.19. On their own k-mesh, these sums have 0.59 states per eV and atom at the Fermi level.", "The resistivity times λ is 96.4 × 10⁻¹⁶ Ω m² in the ab plane and 27.3 along c, with a harmonic mean of 52.3.", "The remaining notes are on the crystal's structure and ground state.", "The ground state's Fermi level lies about 0.2 eV below a gap of about 0.9 eV, with 1 hole between them for every 15 atoms."]}, "run_times": {"this_property": ["Our DFT code, r²SCAN single point with band energies, 5 runs (15 atoms, 128 k-points): from 13 s (bands at 46 k-points) to 35 s (bands at 320 k-points) on 16 vCPUs (AMD EPYC), summing to 2.1 min.", "BoltzTraP2, band interpolation and Boltzmann transport, 3 runs (15 atoms): from 3 s (2 bands, 46 irreducible k-points) to 4 s (3 bands, 342 irreducible k-points) on 4 vCPUs (AMD EPYC), summing to 10 s.", "Together these used 34 vCPU-minutes."]}}